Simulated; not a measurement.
{"formula": "GdTmAg2Te4", "space_group": "Cmm2", "property": "magnetic ground state among collinear orders", "method": {"name": "r²SCAN+rVV10", "program": "our DFT code", "known_error": "On compounds whose moments are Gd's in our tests, it told rightly whether a magnet has a net moment or is an antiferromagnet in 74 of 88, and gave a net moment to 14 of the 68 antiferromagnets. Its competing phases and elements may have used any of our builds. Put on one zero, their energies agreed within 0.13 meV per atom in nine of ten, but about one magnetic run in fifty ended in another state."}, "notes": ["The moments are spins alone, and a site's is that within a sphere whose radius is about 0.4 of its atom's shortest bond.", "Tm is calculated as trivalent, with its 4f electrons held in the core, so their moment and levels are left out. Its PAW file is pslibrary's, regenerated with an added f projector that was set by agreement with VASP.", "Tm's empty 4f level may really lie below the conduction band, and narrow the gap.", "The ground state leaves out spin–orbit coupling, which may narrow its gap.", "Without spin–orbit coupling, a narrow gap in r²SCAN+rVV10 of a compound of Sb, Te, Hg or Tl can be too wide as well as too narrow."], "caution": "Some of these results are doubtful; see the notes after them.", "values": {"magnetic_order_without_the_4f_moments_of_Tm": "antiferromagnetic", "kind_of_order_is_decided_in_this_method": true, "net_moment_without_the_4f_moments_of_Tm_μB_per_formula_unit": 0.0, "site_moments_without_the_4f_moments_of_Tm_μB": {"Gd": [7.02, -7.02]}, "list_of_orders": [{"order": "the ground state's order (spins opposed in all of the Gd–Gd pairs at 4.61 Å and half at 7.10 Å)", "energy_meV_per_magnetic_atom": -1.6}, {"order": "spins opposed in all of the Gd–Gd pairs at 4.61 Å and all at 7.10 Å", "energy_meV_per_magnetic_atom": -1.4}, {"order": "spins opposed in all of the Gd–Gd pairs at 4.61 Å and none at 7.10 Å", "energy_meV_per_magnetic_atom": -0.7}, {"order": "spins opposed in none of the Gd–Gd pairs at 4.61 Å and half at 7.10 Å", "energy_meV_per_magnetic_atom": -0.6}, {"order": "parallel spins", "energy_meV_per_magnetic_atom": 0}]}, "structure": {"cell": {"a": 10.039, "b": 10.048, "c": 4.61}, "sites": [["Ag", "4c", 0.25, 0.25, 0], ["Gd", "2a", 0, 0, 0.1954], ["Tm", "2b", 0, 0.5, 0.7971], ["Te", "4d", 0.3007, 0, 0.2837], ["Te", "4e", 0, 0.2063, 0.7077]], "relaxed_in": "r²SCAN+rVV10", "starting_structure": "a calculated one from the Open Quantum Materials Database"}, "ground_state": {"method": "r²SCAN+rVV10", "program": "our DFT code", "energy_above_hull_meV_per_atom": 1}, "notes_on_the_results": {"notes": ["By their coarse meshes of k-points, the list's energies can be several meV off.", "Spins are opposed in all of the Gd–Gd pairs at 4.61 Å. The spins form alternating (111) layers, 3.9 Å apart.", "This is the lowest state found from six collinear starts. The list's distances and energies, per Gd, are from rougher runs with fewer k-points, on the structure relaxed from parallel spins. With the full k-points, and relaxed only where that promised a gain, this state lies 1.4 meV per Gd below parallel spins. Relaxing this order promised next to no gain, so its structure is the one to which the parallel start relaxed. The list leaves out further states, from 0.0 up.", "A further run with spin–orbit coupling gave no result, since in it the electrons did not reach self-consistency."]}}